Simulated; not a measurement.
{"material": "I4/mcm Ni₂B(110) on P4/mmm TiAlN₂(001) [rock salt (100)]", "family": "joints between two conductors", "design": {"substrate": "TiAlN2", "film": "Ni2B", "fit": 1}, "method": "One abrupt interface between two stoichiometric slabs in vacuum, at 0 K, with the film strained to the substrate. Indices are on the axes of each space group's standard setting. Each crystal was relaxed beforehand in r²SCAN+rVV10 in VASP. The learned potential PET-MAD ranked its faces and endings, and with D3 chose the arrangement, and but for magnetic metals and some other magnets set the film's thinning and inner displacements and each slab's far face, which DFT holds as they are. r²SCAN+rVV10 in our DFT code (PAW, 480 eV, dipole correction) relaxed up to 6 Å on each side of the interface, and the same atoms of each slab alone, for up to three pairs of endings. The values are those of the pair with the highest work of separation less the cost of its two cuts, which is the potential's less what the bare slabs gain in DFT.", "check_against_measurements": {"summary": "The works were compared with published values for 30 pairs. The 6 pairs of solid elements, whose values rest on estimated surface energies, were 0.27 J/m² off (root mean square), but the 24 of a metal on a carbide, nitride or boride, mostly measured as liquid drops and then raised by 28% (the median by which the solid metals' calculated surface energies exceed their liquids' measured surface tensions), were 1.3 J/m² too high on average, and their differences hardly beat predicting none (1.15 against 1.26 J/m²). The work functions of 41 faces, nearly all of elements, were 0.31 eV off, and 0.11 eV too low on average. Works between other compounds, and the distance, are unchecked. About a fifth of the library was added after this comparison: most of its magnets, ordered alloys and semimetals, every crystal of over 24 atoms, and those with Pr, Nd or a noble gas.", "properties": {"work of separation": {"bar": "missed, with an error in a change of 1.18 J/m², against a bar of 0.45 and 1.44 for predicting no change", "least_change_taken_as_resolved": "1.45 J/m²"}, "contact potential": {"bar": "missed, with an error in a change of 0.41 eV, against a bar of 0.30 and 0.82 for predicting no change", "least_change_taken_as_resolved": "0.45 eV"}}}, "warnings": ["Under this face, TiAlN₂'s ordered cell has planes with unlike shares of Al and Ti, where a random alloy's are alike. So its bare levels and the values belong to this ordering and ending, and needn't be the alloy's.", "TiAlN₂ is a small ordered cell, which stands for a crystal whose mixed atoms are usually disordered.", "Nothing tests how far the two crystals would react in time, or whether this interface could be grown. Other faces, endings or oxygen contents can give very different values."], "substrate": {"formula": "TiAlN2", "space_group": "P4/mmm", "lattice_lengths_A": [2.923, 2.923, 4.207], "face": "(001)", "cells_in_the_ending": 1, "outer_planes_before_relaxing": "TiN, AlN at 2.1 Å", "on_the_relaxed_bare_face": "each element's outermost atom lies at a depth of 0.0 Å for N, 0.0 Å for Ti and 2.1 Å for Al", "bare_work_function_eV": 1.66}, "film": {"formula": "Ni2B", "space_group": "I4/mcm", "lattice_lengths_A": [4.922, 4.922, 4.195], "face": "(110)", "cells_in_the_ending": 1, "outer_planes_before_relaxing": "Ni₂, Ni at 1.2 Å, B₂ at 1.7 Å, Ni at 2.3 Å", "on_the_relaxed_bare_face": "each element's outermost atom lies at a depth of 0.0 Å for Ni and 1.6 Å for B", "note": "The lattice lengths are the unstrained crystal's, and the bare levels the strained film's.", "bare_work_function_eV": 4.8}, "fit": "3 cells of Ni₂B(110) on 5 of TiAlN₂(001), with [001] along [110], in 42.7 Å² and 132 atoms; the film is strained by −1.0% and −1.5% in the plane and +1.1% along its normal", "values": {"work_of_separation_J_per_m2": 3.49, "shortest_distance_across_A": 2.05, "contact_potential_eV": 3.14}, "standard_errors": {}, "definitions": {"work_of_separation_J_per_m2": "The energy to part the interface into two relaxed slabs, with the film still strained.", "shortest_distance_across_A": "The shortest distance between an atom of the substrate and one of the film.", "contact_potential_eV": "The film's work function less the substrate's, on the bare faces that join."}, "search": ["the learned potential PET-MAD, with D3's dispersion, relaxed 32 placings of 4 pairs of endings, and has a work of separation of 3.21 J/m² for this one", "TiAlN₂ ends, before relaxing and in one cell of its face, in TiN, AlN at 2.1 Å", "Ni₂B ends, before relaxing and in one cell of its face, in Ni₂, Ni at 1.2 Å, B₂ at 1.7 Å, Ni at 2.3 Å", "TiAlN₂'s indices are on its ordered cell's axes, and its (001) is the (100) face of its parent rock salt"], "other_endings": ["in the same DFT with Ni₂B ending in Ni, B₂ at 0.6 Å, Ni at 1.1 Å, Ni₂ at 2.3 Å, which ranks 0.24 J/m² behind: contact potential +3.03 eV and work of separation 3.25 J/m², with a bare work function of 4.69 eV for Ni₂B and Ni–N nearest across (its joined cell's furthest atom, of Ti, moved 0.47 Å)", "in the same DFT with TiAlN₂ ending in AlN, TiN at 2.1 Å, which ranks 0.58 J/m² behind: contact potential +2.20 eV and work of separation 2.91 J/m², with a bare work function of 2.59 eV for TiAlN₂ and Ni–N nearest across (its joined cell's furthest atom, of Al, moved 0.94 Å)"], "bonding": "shortest distance across 2.05 Å (Ni–N, the film's atom first); contacts within 1.17 times their covalent radii and 0.7 Å of both atoms' shortest: Ni–N 9.4 per nm² at 2.05–2.10 Å, Ni–Ti 28.1 per nm² at 2.25–2.87 Å", "structure": {"cell_A": [[2.923, 2.923, 0.0], [-8.77, 5.847, 0.0], [0.0, 0.0, 38.4]], "symbols": "Al N Ti N Al N Ti N Al N Ti N Al N Ti N Al N Ti N Al N Ti N Al N Ti N Al N Ti N Al N Ti N Al N Ti N Al N Ti N Al N Ti N Al N Ti N Al N Ti N Al N Ti N Ni B B Ni Ni Ni Ni B B Ni Ni Ni Ni B B Ni Ni Ni Ni B B Ni Ni Ni Ni B B Ni Ni Ni Ni B B Ni Ni Ni Ni B B Ni Ni Ni Ni B B Ni Ni Ni Ni B B Ni Ni Ni Ni B B Ni Ni Ni Ni B B Ni Ni Ni Ni B B Ni Ni Ni", "substrate_atoms": 60, "positions_from_the_learned_potential_A": [[-5.85, 5.85, 6.64], [-4.39, 7.31, 6.55], [-4.39, 7.31, 8.71], [-5.85, 5.85, 8.72], [-5.85, 5.85, 10.8], [-4.39, 7.31, 10.8], [-4.39, 7.32, 12.9], [-5.85, 5.85, 12.86], [-5.86, 5.86, 15.07], [-4.39, 7.31, 14.99], [-4.34, 7.26, 17.26], [-5.84, 5.84, 17.03], [-2.92, 2.93, 6.64], [-1.47, 4.39, 6.55], [-1.46, 4.38, 8.71], [-2.92, 2.92, 8.72], [-2.92, 2.92, 10.8], [-1.46, 4.39, 10.8], [-1.46, 4.38, 12.86], [-2.92, 2.92, 12.84], [-2.92, 2.92, 14.87], [-1.46, 4.39, 14.87], [-1.46, 4.38, 16.93], [-2.92, 2.92, 16.75], [-2.92, 5.85, 6.64], [-4.39, 4.39, 6.55], [-4.39, 4.38, 8.71], [-2.92, 5.85, 8.72], [-2.92, 5.85, 10.8], [-4.39, 4.39, 10.8], [-4.4, 4.4, 12.88], [-2.93, 5.85, 12.86], [-2.95, 5.87, 14.98], [-4.42, 4.41, 14.93], [-4.31, 4.31, 17.11], [-2.9, 5.82, 16.97], [-0.0, 0.0, 6.64], [1.46, 1.46, 6.55], [1.46, 1.46, 8.71], [2.92, 2.92, 8.72], [0.0, 0.0, 10.8], [1.46, 1.46, 10.8], [-7.3, 7.3, 12.9], [-5.84, 8.76, 12.86], [-5.83, 8.76, 15.06], [-7.3, 7.31, 15.0], [1.42, 1.5, 17.26], [2.92, 2.92, 17.03], [-0.0, 2.93, 6.64], [-1.47, 1.46, 6.55], [-1.46, 1.46, 8.71], [-0.0, 2.92, 8.72], [0.0, 2.92, 10.8], [-1.46, 1.46, 10.8], [-1.44, 1.44, 12.88], [0.01, 2.91, 12.86], [0.03, 2.9, 14.97], [-1.43, 1.43, 14.93], [-1.53, 1.53, 17.1], [-0.02, 2.95, 16.97], [0.97, 1.94, 31.85], [0.48, 3.89, 31.32], [-0.97, 2.44, 31.32], [-1.47, 4.38, 30.8], [-6.98, 6.98, 29.57], [0.15, 2.76, 29.57], [-1.46, 4.39, 28.42], [-0.98, 2.44, 27.83], [0.48, 3.9, 27.83], [0.97, 1.95, 27.25], [-0.64, 3.57, 26.08], [-2.28, 5.21, 26.08], [0.97, 1.95, 24.9], [0.49, 3.9, 24.32], [-0.98, 2.44, 24.32], [-1.46, 4.39, 23.74], [-6.98, 6.98, 22.57], [0.16, 2.76, 22.59], [-1.46, 4.39, 21.38], [-0.93, 2.52, 20.83], [0.41, 3.85, 20.83], [1.01, 1.92, 20.14], [-0.52, 3.44, 18.95], [-2.41, 5.33, 18.94], [-3.9, 6.82, 31.85], [-7.32, 5.84, 31.32], [-5.84, 7.31, 31.32], [-0.49, 0.49, 30.8], [-3.08, 6.0, 29.57], [-4.72, 7.64, 29.57], [-0.49, 0.49, 28.42], [-5.85, 7.31, 27.83], [-7.31, 5.85, 27.83], [-3.9, 6.82, 27.25], [-5.51, 8.44, 26.08], [-1.31, 1.31, 26.08], [-3.9, 6.82, 24.9], [-7.31, 5.85, 24.32], [-5.85, 7.31, 24.32], [-0.49, 0.49, 23.76], [-3.09, 6.01, 22.59], [-4.72, 7.64, 22.57], [-0.46, 0.46, 21.45], [-5.85, 7.31, 20.78], [-7.31, 5.85, 20.78], [-3.93, 6.85, 20.14], [-5.54, 8.47, 19.03], [-1.27, 1.27, 19.38], [-2.92, 2.92, 31.85], [-3.42, 4.87, 31.32], [-4.87, 3.41, 31.32], [-5.37, 5.36, 30.8], [-2.11, 2.1, 29.57], [-3.75, 3.74, 29.57], [-5.36, 5.36, 28.42], [-4.88, 3.41, 27.83], [-3.41, 4.87, 27.83], [-2.93, 2.92, 27.25], [-4.54, 4.54, 26.08], [-6.18, 6.18, 26.08], [-2.93, 2.92, 24.9], [-3.41, 4.87, 24.32], [-4.87, 3.41, 24.32], [-5.36, 5.36, 23.76], [-2.1, 2.1, 22.54], [-3.74, 3.74, 22.54], [-5.39, 5.39, 21.45], [-4.92, 3.33, 20.83], [-3.33, 4.92, 20.83], [-2.92, 2.93, 20.1], [-4.58, 4.58, 19.38], [-6.15, 6.15, 19.03]], "relaxed_positions_A": [[-5.85, 5.85, 6.64], [-4.39, 7.31, 6.55], [-4.39, 7.31, 8.71], [-5.85, 5.85, 8.72], [-5.85, 5.85, 10.8], [-4.39, 7.31, 10.8], [-4.39, 7.32, 12.9], [-5.85, 5.85, 12.86], [-5.86, 5.86, 15.13], [-4.39, 7.31, 15.03], [-4.33, 7.26, 17.38], [-5.85, 5.85, 17.1], [-2.92, 2.93, 6.64], [-1.47, 4.39, 6.55], [-1.46, 4.38, 8.71], [-2.92, 2.92, 8.72], [-2.92, 2.92, 10.8], [-1.46, 4.39, 10.8], [-1.46, 4.39, 12.88], [-2.92, 2.92, 12.86], [-2.92, 2.92, 14.91], [-1.46, 4.39, 14.9], [-1.46, 4.38, 17.01], [-2.92, 2.92, 16.79], [-2.92, 5.85, 6.64], [-4.39, 4.39, 6.55], [-4.39, 4.38, 8.71], [-2.92, 5.85, 8.72], [-2.92, 5.85, 10.8], [-4.39, 4.39, 10.8], [-4.41, 4.41, 12.89], [-2.93, 5.86, 12.87], [-2.95, 5.88, 15.01], [-4.42, 4.42, 14.96], [-4.31, 4.31, 17.22], [-2.9, 5.82, 17.02], [-0.0, 0.0, 6.64], [1.46, 1.46, 6.55], [1.46, 1.46, 8.71], [2.92, 2.92, 8.72], [0.0, 0.0, 10.8], [1.46, 1.46, 10.8], [-7.3, 7.3, 12.9], [-5.84, 8.76, 12.86], [-5.83, 8.75, 15.12], [-7.3, 7.3, 15.03], [1.41, 1.51, 17.38], [2.93, 2.92, 17.1], [-0.0, 2.93, 6.64], [-1.47, 1.46, 6.55], [-1.46, 1.46, 8.71], [-0.0, 2.92, 8.72], [0.0, 2.92, 10.8], [-1.46, 1.46, 10.8], [-1.44, 1.44, 12.89], [0.01, 2.91, 12.87], [0.03, 2.89, 15.01], [-1.43, 1.43, 14.96], [-1.53, 1.53, 17.22], [-0.03, 2.95, 17.02], [0.98, 1.94, 31.92], [0.48, 3.89, 31.4], [-0.97, 2.44, 31.4], [-1.47, 4.38, 30.88], [-6.98, 6.98, 29.65], [0.15, 2.76, 29.64], [-1.46, 4.39, 28.5], [-0.98, 2.44, 27.9], [0.49, 3.9, 27.91], [0.97, 1.95, 27.33], [-0.64, 3.57, 26.15], [-2.28, 5.21, 26.15], [0.97, 1.95, 24.98], [0.49, 3.9, 24.39], [-0.97, 2.44, 24.39], [-1.46, 4.39, 23.81], [-6.98, 6.98, 22.63], [0.16, 2.76, 22.65], [-1.46, 4.39, 21.47], [-0.93, 2.52, 20.91], [0.41, 3.86, 20.91], [1.01, 1.92, 20.19], [-0.52, 3.44, 19.0], [-2.4, 5.33, 19.0], [-3.9, 6.82, 31.92], [-7.31, 5.84, 31.4], [-5.84, 7.31, 31.4], [-0.49, 0.49, 30.88], [-3.08, 6.0, 29.65], [-4.72, 7.64, 29.64], [-0.49, 0.49, 28.5], [-5.85, 7.31, 27.9], [-7.31, 5.85, 27.91], [-3.9, 6.82, 27.33], [-5.51, 8.44, 26.15], [-1.31, 1.31, 26.15], [-3.9, 6.82, 24.98], [-7.31, 5.85, 24.39], [-5.85, 7.31, 24.39], [-0.49, 0.49, 23.83], [-3.08, 6.01, 22.65], [-4.71, 7.64, 22.63], [-0.47, 0.47, 21.5], [-5.85, 7.31, 20.86], [-7.31, 5.85, 20.86], [-3.93, 6.85, 20.19], [-5.55, 8.47, 19.1], [-1.28, 1.28, 19.44], [-2.92, 2.92, 31.92], [-3.42, 4.87, 31.4], [-4.87, 3.41, 31.4], [-5.36, 5.36, 30.88], [-2.11, 2.1, 29.65], [-3.74, 3.74, 29.64], [-5.36, 5.36, 28.5], [-4.87, 3.41, 27.9], [-3.41, 4.87, 27.91], [-2.92, 2.92, 27.33], [-4.54, 4.54, 26.15], [-6.18, 6.18, 26.15], [-2.92, 2.92, 24.98], [-3.41, 4.87, 24.39], [-4.87, 3.41, 24.39], [-5.36, 5.36, 23.83], [-2.1, 2.1, 22.62], [-3.74, 3.74, 22.62], [-5.38, 5.38, 21.5], [-4.91, 3.33, 20.91], [-3.33, 4.91, 20.91], [-2.92, 2.92, 20.16], [-4.56, 4.57, 19.44], [-6.14, 6.14, 19.1]], "largest_force_eV_per_A": 0.027}, "run_times": ["structure search with the learned potential PET-MAD and D3 (132 atoms): 327 s on 16 vCPUs (AMD EPYC).", "r²SCAN+rVV10 relaxation of a slab in our DFT code, 7 runs (60 to 132 atoms): 49 to 691 s each on 16 vCPUs (AMD EPYC, Intel Xeon).", "r²SCAN+rVV10 single point of a slab in our DFT code, 7 runs (60 to 132 atoms): 31 to 320 s each on 16 vCPUs (AMD EPYC, Intel Xeon)."]}